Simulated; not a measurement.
{"formula": "TlCe(CO3)2", "space_group": "C2/c", "property": "relaxed structure and formation energy", "method": {"name": "r²SCAN+U (U = 1 eV on Ce)", "program": "dft", "known_error": "On oxides and halides of Ce and uranium in our tests, it missed measured formation enthalpies by 0.04 eV per atom on average."}, "notes": ["A learned potential took the relaxation's first steps, and DFT finished it. No distortion of lower symmetry was looked for, except any that an order of spins or orbitals brings, so the crystal may be unstable against one.", "The values with spin–orbit coupling rest on a further run, with no atom moved and the spins started along c. All the others leave it out.", "The hull is built from a list of measured and predicted phases of these elements, in the same method. Most of those were relaxed by a learned potential and then loosely by DFT, which in a few left the potential's cell as it was.", "The energies of the metals with a U, and of O₂, F₂ and Cl₂, each have a shift that is fitted to measured formation enthalpies.", "A label such as O1 counts that element's sites, in the structure's order.", "Our list of phases has no other structure of this formula, so none was compared.", "The electrons with a U may settle in several states, and this is the lowest that a search found in this cell. The moment on Ce is the spin alone, without the orbital moment, which opposes the spin and is usually larger.", "The formation energy isn't corrected for spin–orbit coupling.", "In our tests on UO₂, CeO₂ and CeF₃, the gap in r²SCAN+U was about 1 to 3 eV too narrow (against the measured gaps in Chen and Kaltsoyannis, J. Phys. Chem. C 126, 11426, 2022; Lukens et al., Chemical Science, 2023; and Itoh et al., Journal of Luminescence, 2009).", "r²SCAN+U can choose the wrong magnetic order, or give one to a crystal that really has none."], "caution": "Some of these results are doubtful; see the notes after them.", "values": {"formation_energy_eV_per_atom": -2.163, "energy_above_hull_meV_per_atom": 0, "band_gap_eV": 2.04, "gap_is_direct": true, "least_direct_gap_eV": 2.04, "density_g_per_cm3": 5.25, "volume_Å3_per_atom": 14.71, "magnetic_order": "ferromagnetic", "kind_of_order_is_decided_in_this_method": false, "net_moment_μB_per_formula_unit": 1.0, "band_gap_with_spin_orbit_eV": 2.0, "dimensions_of_bonding": 3, "is_polar": false, "nearest_neighbours_Å": {"C–O": 1.27, "Ce–O": 2.4, "Tl–O": 2.88}, "neighbours": {"Tl": "10 O at 2.88 to 3.31 Å [2 more O at 3.64 Å]", "Ce": "8 O at 2.40 to 2.63 Å", "C": "3 O (1 at 1.27, 1 at 1.28 and 1 at 1.30 Å)", "O1": "1 C at 1.30 Å, 2 Ce at 2.45 and 2.63 Å and 1 Tl at 3.01 Å", "O2": "1 C at 1.27 Å, 1 Ce at 2.40 Å and 2 Tl at 3.29 and 3.31 Å", "O3": "1 C at 1.28 Å, 1 Ce at 2.51 Å and 2 Tl at 2.88 and 2.94 Å"}, "shortest_distances_of_other_pairs_Å": {"Tl–C": 3.32}, "lowest_mixture_of_other_formulas": [{"formula": "Ce2(CO3)3", "space_group": "I2_13", "share_of_atoms": 0.7, "formation_energy_eV_per_atom": -2.525, "structure_is_by_analogy": true}, {"formula": "Tl2CO3", "space_group": "C2/m", "share_of_atoms": 0.3, "formation_energy_eV_per_atom": -1.3, "structure_is_from": "the Materials Project"}], "energy_above_that_mixture_meV_per_atom": -5}, "structure": {"cell": {"a": 8.986, "b": 9.786, "c": 7.208, "beta": 111.88}, "sites": [["Tl", "4e", 0, 0.1174, 0.25], ["Ce", "4e", 0, 0.6068, 0.25], ["C", "8f", 0.2314, 0.3835, 0.2609], ["O", "8f", 0.0915, 0.3851, 0.1153], ["O", "8f", 0.1716, 0.2146, 0.7192], ["O", "8f", 0.2356, 0.0158, 0.6161]], "relaxed_in": "r²SCAN+U (U = 1 eV on Ce)", "before_relaxation": {"source": "a calculated one from the Alexandria database", "space_group": "C2/c", "cell": {"a": 8.967, "b": 9.93, "c": 7.347, "beta": 111.43}, "sites": [["Tl", "4e", 0, 0.1162, 0.25], ["Ce", "4e", 0, 0.6021, 0.25], ["C", "8f", 0.2301, 0.3794, 0.2528], ["O", "8f", 0.0895, 0.3847, 0.109], ["O", "8f", 0.1747, 0.22, 0.7302], ["O", "8f", 0.2353, 0.0217, 0.623]]}}, "notes_on_the_results": {"notes": ["The lowest orders that were compared lie within 1 meV per magnetic atom of each other, so in this method the crystal would order only below about 10 K, if at all, unless other pairs of spins couple more strongly.", "Through its 10 O, Tl shares edges with 4 Tl, 5 Ce and 4 C, and corners with 2 Ce and 2 C. Through its 8 O, Ce shares edges with 5 Tl, 2 Ce and 2 C, and corners with 2 Tl and 4 C. Through its 3 O, C shares edges with 2 Tl and 1 Ce, and corners with 1 Tl and 2 Ce.", "The formation energy is relative to hcp Tl, Ce's fitted energy, graphite and O₂'s fitted energy.", "The relaxed crystal is itself among the listed phases, one from Alexandria.", "The magnetic order is undecided, since the lowest states are too close to rank with confidence.", "Occupations of the f shells' natural orbitals, out of 1 for each spin, with U = 1 eV on Ce: Ce, majority 1.00, 0.03 × 2, 0.02, 0.01 × 3 and minority 0.03, 0.02, 0.01 × 4, 0.00.", "The band gap is direct, at a point near k = (0.16, 0, −0.26). Both edges of the gap belong to the majority spin. The valence bands are as high at the zone-boundary point k = (0.5, 0.5, 0), to within 0.01 eV. The conduction bands are as low at a point near k = (0.25, 0, −0.4), to within 0.01 eV. Here k is in the reciprocal axes of the conventional cell."]}, "run_times": {"relaxation_and_ground_state": ["The learned potential PET-MAD, first guess at the structure, which DFT may not use (20 atoms): 14 s on 4 vCPUs (Intel Xeon).", "r²SCAN+U single point, 12 runs (20 atoms): from 14 s (3×3×3 k-mesh, light settings) to 96 s (36 k-points, spin-polarised) on 4 vCPUs (Intel Xeon), summing to 6.5 min.", "r²SCAN+U single point, 8 runs (40 atoms, spin-polarised, light settings): from 8 s (12 k-points) to 24 s (16 k-points) on 16 vCPUs, summing to 93 s.", "r²SCAN+U search for the lowest filling of the orbitals, 2 runs (20 atoms, 12 k-points, spin-polarised, light settings): 17 s to 2.1 min each on 4 vCPUs (Intel Xeon).", "r²SCAN+U relaxation, 3 runs (20 atoms, spin-polarised): from 86 s to 3.2 min (both of those: 144 k-points, 2 steps) on 16 vCPUs (Intel Xeon), summing to 7.0 min.", "r²SCAN+U single point with band energies, 3 runs (20 atoms, spin-polarised): from 31 s (3×3×3 k-mesh, bands at 19 k-points) to 47 s (144 k-points, bands at 59 k-points) on 16 vCPUs (Intel Xeon), summing to 2.0 min.", "r²SCAN+U+SOC single point with band energies (20 atoms, 3×3×3 k-mesh, bands at 19 k-points): 96 s on 16 vCPUs (Intel Xeon).", "Together these used 3.9 vCPU-hours."]}}